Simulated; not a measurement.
{"formula": "MgZn3Se4", "space_group": "P-43m", "property": "a dopant's or impurity's charge states, levels and formation energy", "of": {"defect": "In on Zn's site"}, "series": ["Guests on Zn's site in MgZn3Se4 (P-43m)", "In on Zn's site in different crystals"], "results": {"r²SCAN": {"method": {"name": "r²SCAN supercell at one k-point, searched from several starting structures in PBEsol, corrected for its size, and set against HSE06's band edges, with the energies of the states that are stable or nearly so from a larger supercell of 96 atoms", "program": "VASP 6.6.1 for the supercells and the alignment of the band edges, and our DFT code for the host's permittivities, gap in HSE06 and competing phases, with our own scripts for the search, the relaxations and the size correction", "known_error": "As it's run here, 16 levels of single donors were 0.12 eV from measured ones on average, or 39% of their mean depth. It gave no value for 4 more, which may be the harder ones. The tests of the method as it's run here weren't blind: the calculation, and our rules for which values count, were refined after results on those cases had been seen, though nothing was fitted to them. With earlier builds and no larger supercell, a blind test missed our pass mark on 20 donors, whose depths were 0.15 eV from measured ones on average (75% of the mean depth). Formation energies were checked only for 8 interstitial 3d metals in Si, and were 0.43 eV (16%) from measured ones on average, and mostly too low.", "formation_energies": "They are VASP's, all shifted by under 0.01 eV, which is our DFT code's difference from it on single points at a charge of +1, each with its own elements. That is because VASP's PAW files here are lighter."}, "values": {"host_band_gap_in_HSE06_eV": 2.64, "stable_charges": [1, 0], "further_charges_may_be_stable": true, "transition_levels": [{"charges": "+1/0", "above_valence_band_eV": null, "below_conduction_band_eV": null}], "formation_energy_with_fermi_level_at_valence_band_top_eV": {"+1": -1.37, "0": null, "-1": 4.03}, "formation_energy_with_fermi_level_in_mid_gap_eV": -0.05, "growth_for_these_energies": {"favours_the_defect": "most", "chemical_potentials_from_elements_at_0_K_eV": {"In": -0.48}, "in_equilibrium_with": ["the phases into which the crystal would decompose, in its place", "solid InSe from the Materials Project", "solid ZnSe from the Materials Project"]}, "unpaired_electrons": {"+1": 0, "0": 1}}, "bader_charges": {"method": "Bader's partition of r²SCAN's density in our DFT code, on VASP's structures and spins, in units of e. They are usually much smaller than formal charges.", "by_the_cell's_charge": {"+1": {"guest": 1.18, "atom_that_it_replaces": 0.84, "nearest_neighbours": [{"element": "Se", "count": 4, "mean_charge": -0.99, "in_the_perfect_crystal": -1.04}]}}}, "second_code": {"method": "Our DFT code repeated the stable states in r²SCAN as single points on VASP's structures and spins, with its own PAW files and its own energies of the elements. It then searched each for a lower electronic state, with the spin free and the atoms held. The structures, the band edges, any change in a larger supercell and any hydrogen-like estimate are taken from the first calculation, so those aren't checked. For a localised carrier only the closed shell at its structure was repeated, since its energy is taken from that.", "formation_energy_from_the_elements_in_mid_gap": {"VASP_eV": 0.29, "dft_eV": 0.29, "difference_as_percent": 0.7}, "search_by_charge": {"+1": "It found no state more than 0.05 eV lower."}}}, "HSE06": {"method": {"name": "HSE06 supercell at one k-point, with the atoms relaxed from where r²SCAN left them after a search in PBEsol, and corrected for its size, with r²SCAN's changes of energy in a larger supercell of 96 atoms", "program": "Our DFT code, after the semilocal runs in VASP 6.6.1, with our own scripts for the search, the relaxations and the size correction", "known_error": "As it's run here, 19 levels of single donors were 0.10 eV from measured ones on average, or 32% of their mean depth. It gave no value for 1 more, which may be the harder ones. The tests of the method as it's run here weren't blind: the calculation, and our rules for which values count, were refined after results on those cases had been seen, though nothing was fitted to them. With an earlier build of VASP, no larger supercell and the atoms held, a blind test missed our pass mark on 20 donors, whose depths were 0.13 eV from measured ones on average (59% of the mean depth)."}, "values": {"host_band_gap_eV": 2.64, "stable_charges": [1, 0], "further_charges_may_be_stable": true, "transition_levels": [{"charges": "+1/0", "rests_on": "a hydrogen-like model with r²SCAN's band mass", "above_valence_band_eV": 2.61, "below_conduction_band_eV": 0.03, "kind": "shallow donor"}]}}, "DD-RSH-CAM": {"method": {"name": "DD-RSH-CAM supercell at one k-point, with the atoms relaxed from where r²SCAN left them after a search in PBEsol, and corrected for its size, with r²SCAN's changes of energy in a larger supercell of 96 atoms", "program": "Our DFT code, after the semilocal runs in VASP 6.6.1, with our own scripts for the search, the relaxations and the size correction", "known_error": "As it's run here, 20 levels of single donors were 0.15 eV from measured ones on average, or 50% of their mean depth, and mostly too deep. The tests of the method as it's run here weren't blind: the calculation, and our rules for which values count, were refined after results on those cases had been seen, though nothing was fitted to them. With an earlier build of VASP, no larger supercell and the atoms held, a blind test missed our pass mark on 17 donors, whose depths were 0.19 eV from measured ones on average (79% of the mean depth)."}, "values": {"host_band_gap_eV": 3.37, "stable_charges": [1, -1], "further_charges_may_be_stable": true, "transition_levels": [{"charges": "+1/-1", "above_valence_band_eV": 3.21, "below_conduction_band_eV": 0.17}]}}}, "formation_energy_from_the_elements_in_mid_gap": {"about": "The guest comes from its element at 0 K, and any atom that it replaces returns to its own, so no compound limits their chemical potentials. The Fermi level is in the middle of HSE06's gap, and each method has its own lowest charge there. The elements have r²SCAN's structures and magnetic orders in each method, but for weak moments and moves worth under 0.05 eV, and any change that r²SCAN found in a larger supercell is added in each. Unless it's noted otherwise, the r²SCAN and rev-vdW-DF2 values are VASP's, shifted by our DFT code's difference from it on single points in r²SCAN. The HSE06 value comes from the same code and supercells as its levels, with no dispersion forces. The rev-vdW-DF2 value comes from single points in VASP on r²SCAN's structures and spins, at each charge within 0.5 eV of the lowest in r²SCAN. HSE06's and rev-vdW-DF2's formation energies haven't been checked against measurements.", "r²SCAN": {"program": "VASP, shifted towards our DFT code", "charge": 1, "energy_eV": 0.29}, "HSE06": {"program": "our DFT code", "charge": 1, "energy_eV": 0.44, "by_charge_with_fermi_level_at_valence_band_top_eV": {"+1": -0.88}}, "rev-vdW-DF2": {"program": "VASP, shifted towards our DFT code", "charge": 1, "energy_eV": 0.46}, "agreement": {"on_the_sign": "they agree", "spread_eV": 0.17, "spread_as_percent_of_the_mean_size": 43}}, "explaining_quantities": {"about": "These are for the first supercell, and the charges that came out stable, except those whose energy is only an estimate. Each functional relaxes from the last one's structure, and stops once it's predicted to gain under 8 meV more (16 in r²SCAN, after its first step), so distances may be a few hundredths of an Å off its own minimum, or still the last one's. One k-point can split bonds that should be equal, by as much as 6% for a soft centre in a narrow gap, and so a splitting of that size doesn't show a real distortion. A guest's move off its site may be false too. Orbitals are Kohn–Sham ones at the supercell's one k-point, which misses the band edges, and count from that functional's own valence-band top with no correction for the cell's charge, so they aren't transition levels. The nearest atoms needn't all be bonded.", "host_band_edges_on_r²SCAN's_structure_with_the_mean_potentials_aligned": {"r²SCAN": {"valence_band_top_eV": 0.0, "conduction_band_bottom_eV": 2.12}, "HSE06": {"valence_band_top_eV": -0.35, "conduction_band_bottom_eV": 2.29}}, "host_static_permittivity_in_r²SCAN_principal_values": [8.8, 8.8, 8.8], "r²SCAN": {"moments_and_shares": "within VASP's atomic spheres", "nearest_atoms_of_the_replaced_atom_Å": {"Se": [2.46, 2.46, 2.47, 2.47]}, "by_charge": {"+1": {"nearest_atoms_Å": {"Se": [2.57, 2.57, 2.58, 2.58]}, "guest_off_its_site_Å": 0.0, "largest_move_of_a_host_atom_Å": 0.11, "the_cell's_moment_μB": 0, "highest_filled_orbital": {"eV": -0.49, "percent_on_the_guest": 0}, "lowest_empty_orbital": {"eV": 2.86, "percent_on_the_guest": 34}}, "0": {"is_settled": false, "nearest_atoms_Å": {"Se": [2.75, 2.76, 2.76, 2.76]}, "guest_off_its_site_Å": 0.04, "largest_move_of_a_host_atom_Å": 0.32, "percent_of_the_trapped_carrier_on_the_guest": 36}}}, "HSE06": {"moments_and_shares": "Hirshfeld's and Voronoi's, in our DFT code", "nearest_atoms_of_the_replaced_atom_Å": {"Se": [2.46, 2.46, 2.47, 2.47]}, "by_charge": {"+1": {"nearest_atoms_Å": {"Se": [2.6, 2.6, 2.6, 2.6]}, "guest_off_its_site_Å": 0.0, "largest_move_of_a_host_atom_Å": 0.14, "the_cell's_moment_μB": 0, "highest_filled_orbital": {"eV": -0.53, "percent_on_the_guest": 0}, "lowest_empty_orbital": {"eV": 3.36, "percent_on_the_guest": 28}}}}, "DD-RSH-CAM": {"moments_and_shares": "Hirshfeld's and Voronoi's, in our DFT code", "nearest_atoms_of_the_replaced_atom_Å": {"Se": [2.47, 2.47, 2.47, 2.47]}, "by_charge": {"+1": {"nearest_atoms_Å": {"Se": [2.57, 2.57, 2.58, 2.58]}, "guest_off_its_site_Å": 0.01, "largest_move_of_a_host_atom_Å": 0.11, "the_cell's_moment_μB": 0, "highest_filled_orbital": {"eV": -0.52, "percent_on_the_guest": 0}, "lowest_empty_orbital": {"eV": 4.12, "percent_on_the_guest": 27}}, "-1": {"nearest_atoms_Å": {"Se": [2.81, 2.82, 3.01, 3.02], "Mg": [3.15]}, "guest_off_its_site_Å": 0.84, "largest_move_of_a_host_atom_Å": 0.96, "the_cell's_moment_μB": 0, "highest_filled_orbital": {"eV": 2.04, "percent_on_the_guest": 30}, "lowest_empty_orbital": {"eV": 4.67, "percent_on_the_guest": 17}}}}}, "structure": {"host": {"relaxed_in": "r²SCAN", "relaxed_by": "our DFT code", "cell": {"a": 5.738}, "sites": [["Mg", "1a", 0, 0, 0], ["Zn", "3c", 0, 0.5, 0.5], ["Se", "4e", 0.2562, 0.2562, 0.2562]], "starting_structure": "an ordered model of a disordered alloy, made by putting other elements into a structure from the Materials Project or the Crystallography Open Database and relaxing it with the learned potential PET-OMat"}, "defect_in_r²SCAN": {"supercell_vectors_Å": [[-5.738, -5.738, 5.738], [-5.738, 5.738, 5.738], [-5.738, 0.0, -11.475]], "the_16_nearest_atoms_from_the_guest_by_charge_Å": {"+1": [["Se", 1.53, 1.46, 1.47], ["Se", -1.54, 1.45, -1.46], ["Se", 1.54, -1.47, -1.46], ["Se", -1.53, -1.47, 1.46], ["Mg", -0.03, -2.91, -2.9], ["Mg", 0.03, -2.91, 2.91], ["Zn", -2.91, 0.03, 2.91], ["Zn", 2.91, 0.03, -2.91], ["Mg", 0.01, 2.91, -2.91], ["Zn", 2.92, 2.9, -0.02], ["Mg", -0.02, 2.91, 2.91], ["Zn", -2.92, 2.9, 0.02], ["Zn", 2.92, -0.03, 2.92], ["Zn", 2.92, -2.92, 0.04], ["Zn", -2.92, -2.92, -0.04], ["Zn", -2.93, -0.04, -2.92]], "0, not settled": [["Se", 1.62, -1.59, -1.55], ["Se", -1.63, -1.61, 1.54], ["Se", -1.65, 1.53, -1.6], ["Se", 1.68, 1.54, 1.57], ["Mg", 0.01, 2.89, 2.89], ["Zn", -2.93, 2.88, -0.02], ["Zn", -2.93, -0.05, 2.89], ["Mg", 0.01, 2.89, -2.93], ["Zn", 2.95, 2.88, -0.02], ["Zn", 2.92, -0.04, -2.91], ["Mg", 0.03, -2.96, 2.89], ["Zn", 2.95, -0.04, 2.91], ["Mg", -0.01, -2.95, -2.92], ["Zn", -2.92, -0.04, -2.96], ["Zn", -2.93, -2.96, -0.02], ["Zn", 2.94, -2.96, -0.02]]}}}, "notes": {"on all the methods": ["Charges from +1 to −1 were calculated, in a supercell of 48 atoms whose images lie 9.9 Å apart. There, at one mean-value k-point, away from Γ, VASP relaxed 31 defect structures with PBEsol, and then, with r²SCAN, the best at each charge that the defect held. A relaxation stops, often at its first step in the second functional, once it is predicted to gain under 4 meV more in the first or 8 meV in the second (16 after its first step), and that gain is counted. One that runs out of steps may have up to 50 meV left. The size correction (after Kumagai and Oba) uses a static permittivity of 8.8. Of the structures in PBEsol, 20 began from random distortions, at charges of +1, 0 and −1. Where PBEsol left other forms near the best there, the lowest few were relaxed in r²SCAN too. Last, two in PBEsol began from the best structure of a nearby charge. That stage found no clearly lower state that is counted.", "Only the nearest neighbours are listed, so longer bonds may be left out.", "Every value leaves out spin–orbit coupling, which in r²SCAN narrows the host's gap by 0.12 eV (6%).", "The host was relaxed with its symmetry kept. On a coarser k-mesh that both codes took, VASP's gap with the supercell's PAW files differs from our DFT code's in HSE06 by −0.017 eV (−0.7%), and in DD-RSH-CAM by −0.040 eV (−1.2%).", "DD-RSH-CAM's share of exact exchange comes from the electronic permittivity in r²SCAN, and wasn't made self-consistent. Fitted to the screening in the random-phase approximation on r²SCAN's bands, its inverse range is 1.21 Å⁻¹.", "The search can still miss a lower structure. In 91 settled defects of a random sample, twelve further random starting structures at each charge that they held lowered the least energy at some Fermi level by over 0.1 eV in 11, in r²SCAN's first supercell. The median of those falls was 0.4 eV (17% of the gap), and the largest 1.9 eV. Counting unstable charges too, 27 of 424 states fell by over 0.1 eV. This record's values include no such further random structures.", "To scale any error here, 0.1 eV is 3.8% of this crystal's gap in HSE06. The tests and other runs of ours that the methods' notes cite mostly used earlier builds of the programs."], "on r²SCAN": ["Aligned by the mean electrostatic potential, HSE06's valence-band top lies 0.35 eV below r²SCAN's, and its conduction-band bottom 0.17 eV above r²SCAN's, whose gap is 2.12 eV with the supercell's settings. Unless it is said below, a deep level stays put while those edges move, so its depth changes by that edge's shift.", "With r²SCAN, VASP also relaxed the states that are stable or nearly so in a larger supercell, of 96 atoms whose images lie 14.1 Å apart, and corrected them likewise. That changed their energies by −0.02 eV at +1, −0.05 eV at 0 and −0.06 eV at 0 with the electron trapped. The results include those changes, while the structures and the relaxation that follows a capture are the first cell's. Any other charge takes the change of the nearest one that was repeated without a trapped carrier. Counting from the valence-band top, the first cell alone gave (+1/0) at 2.41 eV. Not all of that is settled.", "It isn't known whether the defect can turn negative.", "At a charge of +1, it has 4 Se at 2.57 Å, where Zn had 4 Se at 2.46 Å. At a charge of 0 the defect has the localised electron. 36% of its orbital is on one In, with 50% in all on four Se nearby. The In's 4 bonds to Se, of 2.57 Å, lengthen by 0.18 Å.", "At a charge of −1 it or the atoms near it can rearrange, but the best such structure that was found misses being stable by 0.39 eV where it comes nearest: it has 4 Se at 2.83 to 3.06 Å and 1 Mg at 3.19 Å, where Zn had 4 Se at 2.46 Å, and lies 0.8 Å off the site, and one Se atom has moved 1.0 Å away from the defect's site.", "These energies put the crystal 14 meV per atom above its competing phases of other formulas, which is within the functional's error, so it is taken as level with them, which narrows the chemical potentials' range or fixes them.", "The following capture's numbers are only for information, and aren't settled, since the energy of one of its two charges isn't. At a charge of 0 the defect can capture a hole from the valence-band top, which frees 2.37 eV. The atoms then move, by 3.7 amu^½ Å in mass-weighted distance, and give 0.59 eV to phonons, so the emission peaks at 1.77 eV. Of that relaxation, 0.11 eV is the correction for the cell's size, mostly for the ions' polarisation beyond it. The motion and its forces are only those within the cell. By the forces that set off that motion, the phonons' mean energy is 21 meV, and so the Huang–Rhys factor is 28. That makes the band 0.26 eV wide at half its height in the cold, and 0.42 eV at 300 K. The two states' parabolas cross 1.3 eV up, which is the classical barrier to capture without light. Any error in HSE06's gap passes into these energies.", "At a charge of 0 the electron is loosely trapped. In our tests such ones came out up to 1.1 eV deeper than in HSE06, so that charge's energy and levels aren't settled.", "These numbers aren't settled, and are only for information. With the Fermi level at the valence-band top, the formation energy came out at 1.00 eV at a charge of 0. A localised carrier's energy is from an orbital of the distorted cell without it, and moves with its band edge from r²SCAN to HSE06. Counted from the valence-band top, the runs put the level (+1/0) at 2.37 eV.", "With the Fermi level less than 1.37 eV above the valence-band top its energy is below zero, so it would form until it had pushed the Fermi level back.", "HSE06 often makes so wide a gap too narrow, by a few tenths of an eV or, in the widest, by over 2 eV, so levels may lie further from one edge or both than is given, and one just inside the true gap may be missed. The edges' error also passes into the formation energies of charged states, and of those with a shallow or localised carrier.", "The chemical potentials rest on energies at 0 K in r²SCAN, by our DFT code, of the elements, the host and any competing phases, each relaxed within its symmetry and searched for lower magnetic states in small cells. Those phases were picked from lists of known and predicted crystals by earlier calculations and learned potentials' estimates, so one may have been missed. Unmeasured cells that seem to be only the host with a little of the guest weren't counted.", "The formation energy depends only on the difference between the two chemical potentials, and other pairs may give the same."], "on HSE06": ["Our DFT code then relaxed the perfect cell and four of the defect's structures in HSE06, on the same lattice. The perfect cell's atoms hardly moved. The valence-band top and the gap of 2.64 eV are HSE06's by our DFT code for the crystal's own cell, whose atoms were relaxed likewise, but on a k-mesh and with its symmetry kept. That hardly changed the gap.", "At each structure's end our DFT code searched for a lower electronic state, with the net spin free. The atoms were held in that search, so it can miss a state that is lower only once they have moved. For the states that count it found none more than 0.03 eV lower.", "With r²SCAN, VASP also relaxed the states that are stable or nearly so in a larger supercell, of 96 atoms whose images lie 14.1 Å apart, and corrected them likewise. That changed their energies by −0.02 eV at +1 and −0.06 eV at 0. HSE06 wasn't run in that cell, and its energies at those charges are given the same changes. Any other charge takes the change of the nearest one that was repeated without a trapped carrier. Where its own electron is spread and not trapped, that state takes the change of the one without it.", "As the Fermi level rises through the gap, the defect's charge goes from +1 to 0. (+1/0) is shallow: no deeper state of its electron was found, and a hydrogen-like model with a calculated band mass of 0.16 free-electron masses binds it by roughly 0.028 eV. No negative state was found to be stable in the gap (but no starting structure put a second electron into the first one's distortion).", "Counting from the valence-band top, the study from r²SCAN's energies, in the same gap, has (+1/0) at 2.37 eV. That study's energy at a charge of 0 isn't plain r²SCAN's, whose self-interaction tends to spread a carrier. The trapped electron's energy is taken from its orbital, as calculated in the same structure without that carrier. Not all of that study's levels are settled.", "At a charge of +1, it has 4 Se at 2.60 Å, where Zn had 4 Se at 2.46 Å.", "At a charge of −1 it can rearrange, but the best such structure that was found misses being stable by 0.25 eV where it comes nearest: it has 4 Se at 2.83 to 3.05 Å and 1 Mg at 3.16 Å, where Zn had 4 Se at 2.46 Å, and lies 0.8 Å off the site, and one Se atom has moved 1.0 Å away from the defect's site.", "The defect's own relaxation in HSE06 gained 0.01 eV at +1, 0.00 eV at 0 and 0.01 eV at −1.", "A shallow level's depth isn't the hybrid's own, since the model takes the mass and permittivity that the study in r²SCAN used. HSE06 often makes so wide a gap too narrow, by a few tenths of an eV or, in the widest, by over 2 eV, so levels may lie further from one edge or both than is given, and one just inside the true gap may be missed."], "on DD-RSH-CAM": ["Our DFT code then relaxed the perfect cell and four of the defect's structures in DD-RSH-CAM, on the same lattice. The perfect cell's atoms moved by up to 0.02 Å, which gained 0.03 eV, and the defect's structures were given the same moves beforehand. The valence-band top and the gap of 3.37 eV are DD-RSH-CAM's by our DFT code for the crystal's own cell, whose atoms were relaxed likewise, but on a k-mesh and with its symmetry kept. That widened the gap by 0.01 eV. DD-RSH-CAM's share of exact exchange falls from 100% at short range to 17% at long range, which is the inverse of the crystal's electronic permittivity, and is half way between at 0.4 Å.", "At each structure's end our DFT code searched for a lower electronic state, with the net spin free. The atoms were held in that search, so it can miss a state that is lower only once they have moved. For the states that count it found none more than 0.03 eV lower.", "With r²SCAN, VASP also relaxed the states that are stable or nearly so in a larger supercell, of 96 atoms whose images lie 14.1 Å apart, and corrected them likewise. That changed their energies by −0.02 eV at +1 and −0.06 eV at 0. DD-RSH-CAM wasn't run in that cell, and its energies at those charges are given the same changes. Any other charge takes the change of the nearest one that was repeated without a trapped carrier. Where its own electron is spread and not trapped, that state takes the change of the one without it.", "As the Fermi level rises through the gap, the defect's charge goes from +1 to −1. (+1/−1) lies 3.21 eV above the valence-band top and 0.17 eV below the conduction-band bottom. It takes more than one electron at once, but there the charge 0 lies 0.01 eV higher, so near that a negative U isn't shown.", "Counting from the valence-band top, the study from r²SCAN's energies, in HSE06's gap of 2.6 eV, has (+1/0) at 2.37 eV. That puts (+1/0) 0.27 eV below HSE06's conduction-band bottom. That study's energy at a charge of 0 isn't plain r²SCAN's, whose self-interaction tends to spread a carrier. The trapped electron's energy is taken from its orbital, as calculated in the same structure without that carrier. Not all of that study's levels are settled.", "At a charge of +1, it has 4 Se at 2.58 Å, where Zn had 4 Se at 2.47 Å. At a charge of −1, it has 4 Se at 2.81 to 3.02 Å and 1 Mg at 3.15 Å, where Zn had 4 Se at 2.47 Å, and lies 0.8 Å off the site, and one Se atom has moved 1.0 Å away from the defect's site.", "The defect's own relaxation in DD-RSH-CAM gained 0.00 eV at +1, 0.01 eV at 0 and 0.01 eV at −1.", "The following capture's numbers are only for information, and aren't settled, since one of its two states isn't counted as stable. At a charge of −1 the defect can capture a hole from the valence-band top, which frees 3.19 eV. The atoms then move, by 12.8 amu^½ Å in mass-weighted distance, and give 0.82 eV to phonons, so the emission peaks at 2.37 eV. Of that relaxation, 0.10 eV is the correction for the cell's size, mostly for the ions' polarisation beyond it. The motion and its forces are only those within the cell. By the forces that set off that motion, the phonons' mean energy is 17 meV, and so the Huang–Rhys factor is 49. That makes the band 0.27 eV wide at half its height in the cold, and 0.49 eV at 300 K. The two states' parabolas cross 1.7 eV up, which is the classical barrier to capture without light. Any error in DD-RSH-CAM's gap passes into these energies. This capture is at the level (0/−1), 3.19 eV above the valence-band top and 0.18 eV below the conduction-band bottom. That isn't among the levels above, since the state at a charge of 0 misses being stable by 0.01 eV where it comes nearest. In that state, with one unpaired electron and 58% of the atoms' spin on one In and two Se, it has 4 Se at 2.71 Å, where Zn had 4 Se at 2.47 Å.", "No starting structure put a second electron into the first one's distortion, so a state with two may lie lower than any here, which would deepen its level or add one."]}, "run_times": ["HSE06 single point, with a search for lower states, in our DFT code (48 atoms): 113 s on 8 vCPUs (AMD EPYC).", "HSE06 relaxation, with a search for lower states, in our DFT code, 5 runs (48 atoms): 54 to 267 s each on 8 vCPUs (AMD EPYC, Intel Xeon).", "HSE06 band edges of the host in our DFT code (8 atoms): 8 s on 16 vCPUs (AMD EPYC).", "HSE06 relaxation of the host's own cell in our DFT code (8 atoms): 14 s on 8 vCPUs (AMD EPYC).", "HSE06 band edges of the host in our DFT code (8 atoms): 13 s on 8 vCPUs (AMD EPYC).", "DD-RSH-CAM single point, with a search for lower states, in our DFT code, 2 runs (48 atoms): 151 to 207 s each on 8 vCPUs (AMD EPYC).", "DD-RSH-CAM relaxation, with a search for lower states, in our DFT code, 5 runs (48 atoms): 108 to 1,010 s each on 8 vCPUs (AMD EPYC, Intel Xeon).", "DD-RSH-CAM band edges of the host in our DFT code (8 atoms): 13 s on 16 vCPUs (AMD EPYC).", "DD-RSH-CAM relaxation of the host's own cell in our DFT code (8 atoms): 32 s on 8 vCPUs (Intel Xeon).", "DD-RSH-CAM band edges of the host in our DFT code (8 atoms): 18 s on 8 vCPUs (Intel Xeon).", "HSE06 single point of a reference in our DFT code, 2 runs (1 to 2 atoms): 15 s each on 8 vCPUs (AMD EPYC).", "r²SCAN single point, with a search for lower states, in our DFT code, 3 runs (48 atoms): 40 to 122 s each on 8 vCPUs (AMD EPYC, Intel Xeon).", "r²SCAN single point of a reference in our DFT code, 2 runs (1 to 2 atoms): 4 to 12 s each on 8 vCPUs (AMD EPYC, Intel Xeon)."]}